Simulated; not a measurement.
{"formula": "AuSb2H4F16", "space_group": "P-1", "property": "band gap and magnetic moments under pressure", "method": {"name": "r²SCAN+rVV10, from cells of slightly less and more volume with the shape and atoms relaxed, at 0 K", "program": "dft", "known_error": "In our tests of r²SCAN on nine mostly stiff crystals without moments, the gap's dE/d ln V was on average 1.0 eV from the measured one and its dE/dP 7 meV per GPa, though a soft crystal's error per GPa can be many times that, and those tests say nothing of a magnet's slopes."}, "notes": ["Its molecules, chains or layers are only weakly bound to one another, so the modulus, and any slope per GPa, is rough.", "The slopes leave out spin–orbit coupling, which can change them.", "The remaining notes are on the crystal's structure and ground state.", "Without a U, the gap in r²SCAN+rVV10 of a compound with moments on an open d shell can be several times too narrow.", "With spin–orbit coupling a gap in r²SCAN+rVV10 is usually too narrow, so it needn't be nearer the real one than the gap without.", "r²SCAN+rVV10 can choose the wrong magnetic order, or give one to a crystal that really has none."], "caution": "Some of these results are doubtful; see the notes after them.", "structure": {"cell": {"a": 5.509, "b": 5.492, "c": 9.115, "alpha": 90.09, "beta": 84.5, "gamma": 87.93}, "sites": [["Au", "1a", 0, 0, 0], ["Sb", "2i", 0.4249, 0.2932, 0.7383], ["H", "2i", 0.0871, 0.2545, 0.462], ["H", "2i", 0.123, 0.2276, 0.2457], ["F", "2i", 0.0043, 0.7224, 0.6227], ["F", "2i", 0.1767, 0.233, 0.6109], ["F", "2i", 0.208, 0.1891, 0.1451], ["F", "2i", 0.1818, 0.4561, 0.8652], ["F", "2i", 0.3093, -0.0075, 0.8385], ["F", "2i", 0.3492, 0.6878, 0.1202], ["F", "2i", 0.3535, 0.9015, 0.3828], ["F", "2i", 0.4783, 0.4186, 0.3554]], "relaxed_in": "r²SCAN+rVV10", "starting_structure": "a measured one from the Crystallography Open Database"}, "values": {"gap_slope_with_pressure_meV_per_GPa": -24.5, "gap_slope_with_log_volume_eV": 0.49, "least_direct_gap_slope_with_log_volume_eV": 0.55, "log_moment_slope_with_log_volume": null, "hydrostatic_bulk_modulus_GPa": 20.0}, "ground_state": {"method": "r²SCAN+rVV10", "program": "dft", "energy_above_hull_meV_per_atom": 0, "band_gap_eV": 1.58, "band_gap_with_spin_orbit_eV": 1.44, "magnetic_order": "ferromagnetic", "kind_of_order_is_decided_in_this_method": false}, "notes_on_the_results": {"notes": ["With 2% less and more volume (steps of 0.02 in ln V), and the shape and atoms relaxed, in the same magnetic order, the pressure changes by +0.43 and −0.36 GPa, which is a bulk modulus of 20.0 GPa. Each 1% of volume changes a by 0.16%, b by 0.59% and c by 0.24%, and the angles too.", "The r²SCAN+rVV10 gap changes by −10 meV when squeezed and by +9 meV when stretched, so dE/d ln V is 0.49 eV and dE/dP is −24.5 meV per GPa.", "The least direct gap changes by −10 meV when squeezed and by +12 meV when stretched, so its dE/d ln V is 0.55 eV and its dE/dP is −27.4 meV per GPa.", "The moments are too weak for a slope, at 0.049 μB per atom. From the squeezed cell to the stretched one, the integral of the spin density's size is 0.049, 0.049 and 0.049 μB per atom.", "A slope of under 1 eV in the volume is within the method's error, so even its sign is unsure.", "The remaining notes are on the crystal's structure and ground state.", "Its volume ends 8% smaller and its cell's b ends 6% shorter than in the measured structure from which it began. The calculation leaves out thermal and zero-point expansion.", "The magnetic order is undecided, since the lowest states are too close to rank with confidence.", "The gap depends on the order: in r²SCAN+rVV10 and on the same k-points, another state, with opposed spins and no net moment, has a gap that is 0.08 eV wider."]}, "run_times": {"this_property": ["r²SCAN+rVV10 relaxation in a fixed cell, 11 runs (23 atoms, 147 k-points, spin-polarised): from 32 s (1 step) to 1.7 min (7 steps) on 16 vCPUs (AMD EPYC), summing to 12 min.", "r²SCAN+rVV10 single point with band energies, 3 runs (23 atoms, 147 k-points, bands at 60 k-points, spin-polarised): 29 to 30 s each on 16 vCPUs (AMD EPYC), summing to 88 s.", "Together these used 3.5 vCPU-hours."]}}